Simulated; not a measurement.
{"material": "amorphous Si₇₄N₂₆ at 2.509 g/cm³", "family": "covalent amorphous films", "design": {"base": "Si", "second": "N", "second_percent": 26, "third": null, "third_percent": 0, "fourth": null, "fourth_percent": 0, "packing": 98}, "nominal_atomic_percent": {"N": 26.0, "Si": 74.0}, "method": "Learned potentials (NEPs) cooled 6 melts of about 100 atoms (starting temperature 3000 to 3300 K) at 5.3 to 23 K/ps, at the design's density. Of several coolings of each, the amorphous one of lowest energy was annealed by the learned potential PET-MAD. The amorphous ones were 6 from NEP89. r²SCAN+rVV10 then relaxed each glass's atoms at 0 K. Springs hindered gas molecules from forming while it was hot, and where there is Si they also hinder any O from bonding to C or H. The density is an input. So fast a quench leaves far more dangling bonds than a real film has, and the composition may really crystallise or unmix. VASP then calculated the cells in r²SCAN+rVV10 at one k-point, without spin. A cell counts as relaxed if no force is over 0.15 eV/Å. A learned potential proposes how the ions follow a strain or a field, and directions in which it slides are pinned. That can leave one cell's modulus a fifth too high. The moduli are Voigt's averages, an upper bound. Neighbours are counted within 0.4 Å of the sum of their covalent radii but not across four-membered rings, and their means are over the atoms other than hydrogen. The mean bond length averages each kind of bond's median, and leaves out bonds to hydrogen. The formation energy is from the elements' crystals and molecules, whose runs had their own cutoff and k-meshes, with no correction. The electrons' responses are plain r²SCAN's. The spectrum is of independent electrons on a finer mesh, with the empty bands raised by HSE06's shift. The index is at 633 nm, from ε∞ in a finite field, with that spectrum's dispersion. A defect's absorption can pull a cell's index below √ε∞.", "check_against_measurements": {"summary": "Against measurements on deposited films, at their measured densities, this method's mean error, and its root-mean-square error in a change, were: Young's modulus 15% high and 31% (9 cases, and 4 with no value); index 31% high and 76% (10 cases, and 7 with no value); dielectric constant κ 4% low and 23% (13 cases, and 1 with no value). Over amorphous materials of all sorts, they were 1% high and 2% for 50 bond lengths, and 1% high and 13% for 53 coordination numbers. The index did no better than predicting no change. No formation energy or thermal conductivity was compared.", "properties": {"Young's modulus": {"bar": "missed, with an error in a change of 31%, against a bar of 22% and 143% for predicting no change", "least_change_taken_as_resolved": "37%"}, "dielectric constant κ": {"bar": "missed, with an error in a change of 23%, against a bar of 15% and 40% for predicting no change", "least_change_taken_as_resolved": "27%"}, "mean bond length": {"bar": "missed, with an error in a change of 2.7% among films, against a bar of 2% and 22% for predicting no change", "least_change_taken_as_resolved": "4%"}, "mean coordination number": {"bar": "missed, with an error in a change of 13% (15% among films), against a bar of 10% and 69% for predicting no change", "least_change_taken_as_resolved": "17%"}}, "failed": {"refractive index": "an error in a change of 76%, against a bar of 3.5% and 18% for predicting no change"}}, "density_g_per_cm3": {"mean": 2.509, "standard_error": 0.0, "cells": 6}, "youngs_modulus_gpa": {"mean": 142.464, "standard_error": 1.598, "cells": 6}, "mean_coordination": {"mean": 3.723, "standard_error": 0.011, "cells": 6}, "mean_bond_length_angstrom": {"mean": 2.113, "standard_error": 0.002, "cells": 6}, "formation_energy_ev_per_atom": {"mean": -0.277, "standard_error": 0.007, "cells": 6}, "pressure_gpa": {"mean": -1.269, "standard_error": 0.162, "cells": 6}, "reuss_lower_bound_on_youngs_modulus_gpa": 137.509, "neighbours": {"N": {"Si": {"number": 3.0, "median_distance_angstrom": 1.755}}, "Si": {"N": {"number": 1.054, "median_distance_angstrom": 1.755}, "Si": {"number": 2.923, "median_distance_angstrom": 2.371}}}, "notes_on_the_results": {"remarks": ["Cell 1 gave no response to a field. Its gap in r²SCAN is under 0.25 eV, which is too narrow for a finite field.", "Cell 2 gave no response to a field. Its ε∞ was very uneven or far too large, as a level in the gap can make it, and is left out.", "Cell 3 gave no response to a field. Its ε∞ was very uneven or far too large, as a level in the gap can make it, and is left out.", "Cell 4 gave no response to a field. Its ε∞ was very uneven or far too large, as a level in the gap can make it, and is left out.", "HSE06's highest filled and lowest empty levels at Γ, which may be a defect's, lie 0.46, 0.31, 0.81, 0.49 eV apart in the cells. It puts the six levels on each side of the gap 0.39 eV further apart, on average, than r²SCAN does."]}, "run_times": ["melt and quenches on learned NEPs in LAMMPS, and an anneal on PET-MAD-S 1.6, 6 runs (100 atoms): 3,533 to 5,190 s each on 4 vCPUs (AMD EPYC).", "r²SCAN+rVV10 relaxation in VASP, 6 runs (100 atoms): 437 to 888 s each on 16 vCPUs (AMD EPYC, Intel Xeon).", "r²SCAN response to a field in VASP, with no result: 94 s on 16 vCPUs (AMD EPYC).", "r²SCAN+rVV10 elastic constants in VASP, 6 runs (100 atoms): 1,092 to 1,422 s each on 16 vCPUs (AMD EPYC).", "HSE06 levels in VASP, 4 runs (100 atoms): 127 to 144 s each on 16 vCPUs (AMD EPYC).", "r²SCAN optical spectrum in VASP, 4 runs (100 atoms): 496 to 774 s each on 16 vCPUs (AMD EPYC).", "r²SCAN response to a field in VASP, 3 runs (100 atoms): 982 to 2,666 s each on 16 vCPUs (AMD EPYC, Intel Xeon).", "r²SCAN+rVV10 force constants in VASP, 3 runs (100 atoms): 529 to 2,152 s each on 16 vCPUs (AMD EPYC, Intel Xeon)."]}